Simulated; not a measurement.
{"formula": "SrCuAs2", "space_group": "I4/mmm", "property": "plasma frequency and Fermi velocity", "method": {"name": "r²SCAN", "program": "The DFT code and BoltzTraP2 26.3.1", "known_error": "In our tests on 28 metals, its plasma frequencies missed the measured ones by 13% in the median and were mostly too high, most of all in the magnets Fe and FeSn, at 1.7 and 2.6 times the measured."}, "notes": ["BoltzTraP2 interpolated the bands from 16470 irreducible k-points. The sums over the Fermi surface are at 300 K, without spin–orbit coupling. The plasma frequency is Drude's, unscreened. All electrons are taken to have one mean free path λ, which isn't calculated. Correlations that make electrons heavier are left out."], "structure": {"cell": {"a": 3.925, "c": 22.487}, "sites": [["Sr", "4e", 0, 0, 0.1174], ["Cu", "4d", 0, 0.5, 0.25], ["As", "4c", 0, 0.5, 0], ["As", "4e", 0, 0, 0.3151]], "relaxed_in": "r²SCAN", "starting_structure": "a calculated one from the Alexandria database"}, "values": {"plasma_frequency_eV": 4.74, "rms_fermi_velocity_1e5_m_per_s": 5.79, "resistivity_times_mean_free_path_1e-16_ohm_m2": 15.6, "lowest_plasma_frequency_eV": 1.09, "highest_plasma_frequency_eV": 5.75, "resistivity_times_mean_free_path_along_best_axis_1e-16_ohm_m2": 10.9, "resistivity_times_mean_free_path_along_worst_axis_1e-16_ohm_m2": 102}, "ground_state": {"method": "r²SCAN", "program": "dft", "energy_above_hull_meV_per_atom": 67, "magnetic_order": "none"}, "notes_on_the_results": {"notes": ["The plasma frequency is 5.75 eV in the ab plane and 1.09 along c, with a root mean square of 4.74. On their own k-mesh, these sums have 0.56 states per eV and atom at the Fermi level.", "The resistivity times λ is 10.9 × 10⁻¹⁶ Ω m² in the ab plane and 102 along c, with a harmonic mean of 15.6.", "The remaining notes are on the crystal's structure and ground state.", "The crystal's relaxation began in space group Fmmm with 8 atoms in the primitive cell, and ended within 0.03 Å of the higher symmetry of space group I4/mmm.", "Another structure of this formula, one from Alexandria in space group Cmcm, lies 41 meV per atom below the crystal."]}, "run_times": {"this_property": ["r²SCAN single point with band energies, 2 runs (8 atoms, 256 k-points): 25 s (bands at 65 k-points) and 32 s (bands at 119 k-points) on 4 vCPUs (Intel Xeon).", "r²SCAN single point with band energies, 24 runs (8 atoms, 256 k-points): from 12 s (bands at 1,022 k-points) to 63 s (bands at 1,647 k-points) on 16 vCPUs, summing to 14 min.", "BoltzTraP2, band interpolation and Boltzmann transport, 5 runs (8 atoms): from 5 s (5 bands, 65 irreducible k-points) to 36 s (6 bands, 2,044 irreducible k-points) on 4 vCPUs (AMD EPYC), summing to 61 s.", "BoltzTraP2, band interpolation and Boltzmann transport, 2 runs (8 atoms, 6 bands): 2.5 min (5,928 irreducible k-points) and 22 min (16,470 irreducible k-points) on 32 vCPUs.", "Together these used 17 vCPU-hours."]}}